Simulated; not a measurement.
{"film": "amorphous In–Ga–Zn oxide (In:Ga:Zn = 2:3:1)", "defect": "one added H", "method": "Plane-wave PAW DFT in VASP 6.6.1, with the potentials In_d, Ga_d_GW, Zn, O and H, at 450 eV, in a periodic amorphous cell of about 72 metal atoms, made self-consistent at the one k-point (¼, ¼, ¼). Each run begins with a rough one in PBEsol, which in a charged cell gives a BRMIX warning, as it starts from neutral atoms. Every run is a single point at a structure that r²SCAN relaxed in our DFT code, in a cell that a learned potential had quenched. A defect's structure is a minimum from a search about one site. It needn't be the lowest there, nor its charge the stable one. The cell has one defect for about 100 O, and a uniform background cancels any charge. Its O are matched to the perfect film's by the least movement, which also names any vacant site, and a distance from the defect is from the nearest of that site and its H. r²SCAN and LAK are meta-GGAs, and HSE06 is a screened hybrid. A shift is a core electron's binding energy, as XPS sees it, less its element's mean in the perfect cell. An initial-state shift has no hole, and is that of the depth of r²SCAN's 1s level, for the metals too. A shift with the hole comes from the cost in total energy of taking an electron from one atom's O 1s, In 3d, Ga 2p or Zn 2p shell and out of the cell, while the valence electrons relax, without spin, and the atoms and the other core electrons are held. That cost less the 1s level's depth is set against its mean over eight O, or two atoms of that metal, drawn at random from the perfect cell, and the difference is added to the initial-state shift. A defect's cell is aligned with the perfect one on the levels of the half of the atoms that lie furthest from the defect. The atoms described are any hydroxyl's O, the nearest metal to any H on metal and, where electrons are trapped, the nearby metal or pair of metals whose spheres gain most s electrons in r²SCAN. Beside an H, those must also match the metals that hold the electrons in our DFT code. If that leaves no O or no metal, the most changed one is added, which is that within 4 Å whose 1s level the defect moves most, up or down. In, Ga and Zn count as bonded to O within 2.65, 2.35 and 2.5 Å, and to H within 2.45, 2.2 and 2.25, and H to O within 1.3.", "film's_making": "The film is modelled by 8 cubic, periodic and stoichiometric cells of 174 atoms, with no surface and no hydrogen of their own. A learned potential cooled each from a melt, at 10 K/ps from 1,900 to 700 K, at no pressure. r²SCAN relaxed the cells to zero pressure, though a cube keeps a shear stress of about 1 GPa, and aged them: it put a vacancy (neutral, and +2) or a proton at each O, or a hydride beside each metal atom, relaxed, undid that and relaxed again, and kept any form that was over 0.04 eV lower with no O–O or metal–metal bond. A wider search can still find lower ones. A sputtered or ALD film isn't made so, and its structure may differ.", "known_errors": "An initial-state shift can have the wrong sign beside a defect: in our first 450 or so defects, r²SCAN's hole added 0.4 to 1.0 eV at a hydroxyl, and took 0.3 to 1.0 eV from a metal with trapped electrons, 0.2 ± 0.1 from a hydride's metal and 0.1 ± 0.2 from an O beside a vacancy. Beside a charged defect that was alone, with no free carriers, the shifts would be roughly 0.2 eV higher for each positive charge and lower for each negative one, which can be 100% of them, and that isn't added. The few drawn atoms leave the zero of the shifts with a hole unsure by about 0.04 eV, or 8% of a shift of 0.5 eV. In five defects' cells, a cutoff of 600 eV or four k-points moved r²SCAN's shifts by at most 0.01 eV, or 2% of their mean size. Between gases, such shifts were within about 5% of those of PySCF with all electrons, though each metal had only two or three gases. No larger cell was tried, and no second code has repeated a film.", "lab_check": "Against hydroxyls' measured O 1s shifts in eight crystalline hydroxides and oxyhydroxides, r²SCAN's were 14% (0.16 eV) off on average, mostly too small, which passes our bar of 25%. LAK's and HSE06's were 12% off. In amorphous InGaZnO₄, ZnGa₂O₄ and ZnAl₂O₄, seven separations of O 1s from a metal's line, less the same in that metal's own oxide, were 92% (0.23 eV) off in r²SCAN, which misses that bar, though the sources themselves scatter by 0.1 to 0.3 eV. The shifts of metal–metal bonds in GaSe and InSe had the right sign and were 33% too small, but are too few for a test. No shift at a vacancy or a hydride was checked.", "series": "XPS shifts: added H atoms in amorphous In–Ga–Zn oxide (In:Ga:Zn = 2:3:1)", "cell": {"name": "cell 2, site 93", "atoms_with_no_defect": "In24 Ga36 Zn12 O102", "side_Å": 12.98, "film's_density_g/cm³": 5.81}, "charge": "+1", "hydrogen_is": "a hydroxyl", "atoms_within_4_Å_of_the_defect_or_described_below,_by_their_numbers_in_this_cell,_xyz_in_Å": "H 174: 0.00 0.00 0.00; O 93: -0.94 0.25 0.13; O 99: 1.93 0.13 0.33; Ga 47: -1.32 -0.08 1.97; O 159: 0.08 -1.51 1.92; Ga 26: 1.57 -0.38 2.12; In 9: -1.55 2.08 -0.84; Zn 61: 2.05 1.90 -0.16; O 90: -1.41 0.61 -2.45; O 172: 1.56 -2.38 -0.52; O 94: -0.01 1.01 2.75; Ga 49: -1.98 -1.08 -1.89; Ga 54: 2.70 -0.96 -1.05; O 139: 0.58 2.72 -1.33; O 131: -1.29 -2.61 -1.18; O 103: 2.04 -0.06 -2.63; In 17: 0.48 1.40 -3.03; Ga 53: 1.16 -2.94 1.26; O 86: -2.91 0.99 1.89; Zn 60: 0.06 2.86 2.29; O 165: -1.31 3.32 0.92; O 111: -3.48 -1.08 -0.83; O 124: 1.92 2.86 1.50; Ga 35: 0.32 -3.48 -1.53; O 118: 2.63 -1.98 2.04", "atoms": [{"line": "O 1s of atom 93", "is": "a hydroxyl's O", "neighbours_(and_how_many_O_each_metal_has)": "Ga at 1.91 Å (5 O), In at 2.16 Å (6 O); H at 0.979 Å", "from_the_defect_Å": 0.98, "in_the_perfect_film": "Ga at 1.85 Å (5 O), Ga at 2.02 Å (5 O), In at 2.09 Å (6 O)", "moved_from_there_Å": 0.29, "initial-state_shift_in_r²SCAN_eV": 0.59, "of_which_the_change_from_the_perfect_film_eV": 1.32, "shift_with_the_hole_eV": {"r²SCAN": 1.3, "LAK": 1.44, "HSE06": 1.3}}, {"line": "Ga 2p of atom 49", "is": "the most changed metal within 4 Å", "neighbours": "O at 1.82, 1.84, 1.86 and 1.89 Å; nearest metal Zn at 2.87 Å", "from_the_defect_Å": 2.94, "in_the_perfect_film": "O at 1.84, 1.86, 1.90, 2.02 and 2.08 Å; nearest metal Zn at 2.83 Å", "moved_from_there_Å": 0.35, "initial-state_shift_in_r²SCAN_eV": -0.15, "of_which_the_change_from_the_perfect_film_eV": 0.3, "shift_with_the_hole_eV": {"r²SCAN": -0.05, "LAK": -0.09, "HSE06": -0.08}}], "other_atoms_within_4_Å": {"columns": "the atom (and its neighbours), its distance from the defect in Å, its initial-state shift in r²SCAN, and the change in that from the perfect film, in eV", "rows": ["O 99 (Ga2Zn) 1.96 -0.06 0.29", "Ga 47 (5 O) 2.37 -0.23 0.24", "O 159 (Ga3) 2.45 -0.56 0.16", "Ga 26 (5 O) 2.66 -0.14 0.19", "In 9 (6 O) 2.73 0.29 0.25", "Zn 61 (4 O) 2.80 0.02 0.10", "O 90 (In3Ga) 2.89 0.27 0.21", "O 172 (Ga3) 2.89 -0.79 0.05", "O 94 (Ga2Zn2) 2.93 0.14 0.04", "Ga 54 (5 O) 3.05 0.04 0.10", "O 139 (In2GaZn) 3.08 0.54 -0.01", "O 131 (Ga2Zn) 3.14 -0.30 0.26", "O 103 (In3Ga) 3.33 0.35 0.02", "In 17 (6 O) 3.37 -0.03 0.02", "Ga 53 (5 O) 3.41 -0.20 0.12", "O 86 (In2Ga) 3.61 -0.45 0.22", "Zn 60 (4 O) 3.66 0.27 0.00", "O 165 (In3Zn) 3.69 0.61 0.05", "O 111 (Ga2Zn) 3.73 -0.26 0.31", "O 124 (InGaZn2) 3.76 0.27 0.07", "Ga 35 (5 O) 3.81 -0.46 0.05", "O 118 (Ga3) 3.87 -0.40 0.16"]}, "initial-state_shifts_in_r²SCAN_of_the_cell's_101_O_other_than_a_hydroxyl's": {"mean_change_from_the_perfect_film_of_the_13_within_4_Å_eV": 0.14, "greatest_eV": {"here": 1.01, "at_the_same_sites_in_the_perfect_film": 1.0}, "number_over_+0.8_eV": {"here": 1, "at_the_same_sites_in_the_perfect_film": 1}}, "rough_addition_to_the_shifts_beside_the_defect_if_it_were_alone,_with_no_background_or_free_carriers,_as_a_point_charge_in_the_film's_calculated_static_permittivity_eV": 0.2, "mean_seconds_for_one_hole_on_16_vCPUs,_with_the_last_two_starting_from_r²SCAN's_orbitals": {"the start in PBEsol": 366, "r²SCAN": 538, "LAK": 657, "HSE06": 3332}, "run_times": ["r²SCAN ground state, with core levels and field gradients, in VASP, 2 runs (174 to 175 atoms): 697 to 701 s each on 16 vCPUs (AMD EPYC, Intel Xeon).", "single points with a core hole in r²SCAN, then LAK, then HSE06, in VASP, 2 runs (175 atoms): 4,337 to 5,452 s each on 16 vCPUs (AMD EPYC, Intel Xeon).", "LAK ground state, with core levels and field gradients, in VASP (175 atoms): 694 s on 16 vCPUs (Intel Xeon).", "HSE06 ground state, with core levels and field gradients, in VASP (175 atoms): 4,092 s on 16 vCPUs (AMD EPYC)."]}